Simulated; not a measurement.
{"material": "amorphous SiO₂/largely crystalline HfO₂ with an oxide layer of 50% Lu and 50% P", "family": "dipole layers between amorphous silica and largely crystalline hafnia", "design": {"dopant": "P", "codopant": "Lu", "share": 50}, "added_cations_1e14_per_cm2": {"Lu": 3.63, "P": 3.63}, "method": "Learned potentials made this structure. NEP89 quenched the two films, and PET-MAD relaxed them, and then, with every mass set to 25 u, melted the middle of the stack at 5000 K, held it at 3200 K for 4.5 ps, cooled it to 1400 K in 9 ps and then to 100 K, and relaxed it. r²SCAN at 500 eV (PAW, Γ point, dipole correction) then relaxed it for up to 12 steps, towards 0.12 eV/Å. Atoms tagged 0 stayed where the potentials put them, and those tagged 2 moved as one body. The undoped stacks' and crystalline oxides' values were calculated beforehand in the DFT code, with the same PAW files. A threshold shift is the vacuum step of a blank, which is the same stack with a layer of HfO₂, less this stack's. In trials with P alone, no chain of bonds joined the silica to the hafnia in 3 of 16 cells. The shift of such a cell is that of two separate faces with the oxide between them, and not of a bonded gate stack.", "check_against_measurements": "This method missed its check: for six elements, differences between mean shifts were 0.32 V off, where 0.25 was allowed and predicting no change gives 0.44. That supports a large change's direction, and not its size. The other quantities are unchecked. No measured shift was compared for Lu. No measured shift was compared for P.", "limits": "There is no silicon channel, gate metal or fixed charge, and the layer was put at the interface by hand. The potentials have no explicit long-range electrostatics. PET-MAD's energies favour large dipoles more than r²SCAN's do, so it probably exaggerates differences between layers. The slab's free faces can set its gap. The melt's height is fixed by an assumed volume for each oxide, which the added thickness mostly repeats.", "note": "This is one small glass. Its step scatters from glass to glass by 0.6 to 1.2 V, depending on the layer, so only the mean of many is a prediction. A state's shares are as the DFT code divides it among the atoms, and another division would give other shares.", "zero_of_the_shifts": "The blank only adds HfO₂ to HfO₂, which should shift nothing, yet its vacuum step lies 0.26 ± 0.05 V from that of the stack with no layer, for an unknown cause. So the zero of these shifts is unsure by about that much, and those from the blank were mostly more negative than the measured ones.", "threshold_shift_of_all_cells_V": {"mean": -0.295, "standard_error": 0.094, "cells": 126, "mean_from_the_stack_with_no_layer": -0.034}, "r2SCAN": {"vacuum_step_hafnia_less_silica_eV": -1.795, "slab_gap_eV": 4.072, "highest_filled_state_shares": {"O": 0.93, "Si": 0.0, "Hf": 0.06, "P": 0.0, "Lu": 0.0}, "lowest_empty_state_shares": {"O": 0.4, "Si": 0.0, "Hf": 0.6, "P": 0.0, "Lu": 0.0}, "threshold_shift_V": 0.294, "largest_force_left_eV_per_angstrom": 0.115, "dopants": {"Lu": {"effective_coordination_number": 5.48, "oxygen_bond_angstrom": 2.227, "share_of_its_oxygens_on_Si": 0.53, "share_of_its_oxygens_on_Hf": 0.42}, "P": {"effective_coordination_number": 3.98, "oxygen_bond_angstrom": 1.537, "share_of_its_oxygens_on_Si": 0.06, "share_of_its_oxygens_on_Hf": 0.75}}, "Si_O_Si_bridges": 42, "oxygens_on_one_Si": 12, "O_O_bonds": 0}, "structure_from_the_learned_potentials": {"cell_angstrom": [10.5, 10.5, 30.0], "elements": "O Si O O O O Si O O O Si O O O Si O O Si O Si O Si O O O Si O Si Si O Si Si O O O O Si O O O O O Si O O O O O Si Si Si Si O O O O O O O O Si O O Si Si Si O O Si O Si O O Hf O Hf Hf Hf Hf O Hf O Hf Hf O O Hf O Hf O Hf O Hf O O Hf O O O Hf O Hf O O O O O O O O O O Hf O O O O O O O O O O O Hf Hf Hf O Hf O O Hf O O O O Hf O Hf O Hf O O O P O O O O Lu P Lu O O Lu O P O O P Lu O O O O O O O", "tags": "010100001001101001000101011101000010001111011110110101011011111010010011112211221221121212112222111112212221122121222111122212211112121112222121111111111111111111111111", "positions_angstrom": [[2.121, 7.28, 5.372], [6.721, 8.639, 10.009], [10.264, 1.556, 8.107], [2.887, 6.113, 15.665], [2.691, 8.242, 7.861], [8.355, 8.876, 6.926], [4.831, 10.38, 6.256], [0.05, 10.174, 6.146], [0.86, 5.285, 14.392], [6.27, 8.581, 8.494], [0.687, 0.964, 6.883], [3.108, 9.044, 11.494], [1.316, 2.373, 10.073], [10.127, 7.461, 5.743], [8.909, 9.858, 11.549], [0.096, 8.623, 8.159], [5.405, 4.219, 6.522], [5.399, 6.049, 10.29], [1.073, 3.748, 7.712], [0.381, 2.865, 8.866], [3.674, 9.359, 5.677], [9.693, 4.136, 11.197], [3.021, 3.514, 5.849], [8.184, 9.224, 10.241], [0.8, 4.905, 5.388], [4.206, 5.294, 16.107], [3.87, 3.814, 16.681], [1.31, 5.812, 15.881], [0.868, 6.426, 5.956], [5.787, 5.012, 11.477], [1.425, 3.586, 6.136], [3.498, 0.993, 8.478], [4.831, 1.484, 5.782], [4.603, 10.494, 7.848], [8.049, 1.757, 14.463], [6.742, 6.724, 6.765], [9.913, 8.779, 6.697], [4.023, 2.496, 8.08], [3.473, 0.658, 10.067], [2.103, 6.82, 12.531], [10.238, 0.926, 13.688], [8.395, 5.032, 11.453], [6.857, 8.356, 7.008], [3.97, 6.715, 10.633], [4.835, 1.686, 14.641], [9.734, 3.773, 9.626], [6.601, 7.12, 10.515], [1.055, 6.288, 7.574], [2.676, 7.495, 11.178], [7.11, 5.092, 12.449], [1.317, 7.613, 8.464], [8.652, 7.532, 13.573], [0.813, 2.128, 5.733], [10.464, 10.078, 11.299], [2.126, 0.716, 7.626], [4.7, 0.575, 12.379], [0.505, 7.103, 16.364], [6.137, 9.443, 6.012], [9.686, 2.795, 12.171], [1.514, 7.404, 10.045], [4.221, 10.161, 11.116], [10.008, 6.952, 12.958], [0.527, 4.894, 11.74], [5.452, 5.758, 7.135], [8.875, 1.656, 13.088], [3.242, 7.932, 6.344], [4.287, 6.706, 6.528], [5.606, 9.551, 10.691], [4.372, 2.923, 6.537], [5.309, 5.519, 8.742], [0.776, 5.971, 12.923], [8.637, 7.687, 15.181], [4.226, 2.08, 20.639], [7.738, 5.414, 18.506], [2.543, 3.43, 22.607], [4.293, 4.844, 23.093], [0.888, 5.307, 19.29], [9.114, 2.82, 20.691], [4.293, 10.091, 23.106], [6.047, 5.956, 22.813], [4.121, 5.572, 19.151], [9.542, 3.426, 22.611], [0.793, 4.841, 23.093], [9.419, 7.558, 20.716], [0.633, 3.656, 20.615], [2.542, 0.704, 22.81], [6.384, 8.675, 20.477], [4.292, 8.717, 24.578], [0.723, 10.359, 19.1], [7.789, 3.469, 24.566], [2.22, 2.886, 17.355], [5.99, 4.401, 18.97], [9.544, 2.175, 24.195], [2.542, 8.678, 22.623], [4.289, 3.472, 24.564], [0.794, 10.09, 23.106], [0.855, 0.697, 20.976], [4.455, 7.633, 19.702], [1.975, 1.463, 18.821], [9.54, 8.058, 17.255], [7.676, 7.205, 17.587], [7.795, 4.842, 23.096], [0.792, 6.276, 24.624], [7.396, 1.92, 20.524], [4.293, 1.033, 24.623], [6.04, 3.432, 22.609], [6.04, 8.679, 22.623], [7.912, 9.625, 21.085], [7.506, 7.013, 20.275], [0.794, 1.032, 24.625], [0.796, 3.47, 24.564], [7.486, 4.794, 16.612], [2.543, 7.423, 24.202], [4.48, 4.867, 21.004], [7.798, 6.276, 24.626], [9.543, 0.699, 22.815], [6.045, 0.704, 22.812], [9.862, 8.822, 19.284], [0.52, 6.411, 20.914], [5.32, 5.139, 14.965], [2.747, 1.271, 16.372], [9.544, 5.954, 22.808], [9.541, 8.675, 22.622], [4.293, 6.277, 24.622], [5.85, 3.171, 20.574], [7.792, 10.089, 23.108], [6.043, 2.18, 24.193], [4.927, 6.177, 17.289], [2.267, 2.29, 20.681], [2.69, 3.882, 19.151], [1.12, 4.655, 17.03], [2.544, 2.18, 24.192], [4.448, 9.79, 20.63], [2.542, 5.956, 22.808], [5.967, 0.663, 16.921], [3.826, 9.539, 18.108], [4.138, 10.478, 16.305], [7.793, 1.03, 24.628], [9.544, 7.422, 24.202], [0.793, 8.717, 24.578], [6.045, 7.425, 24.204], [2.38, 6.403, 18.805], [7.788, 8.716, 24.58], [7.974, 4.461, 20.874], [6.679, 9.792, 17.149], [3.655, 10.057, 14.396], [8.16, 0.774, 11.932], [0.102, 2.311, 16.891], [2.633, 1.588, 13.231], [6.566, 3.168, 15.305], [3.914, 0.923, 13.681], [6.708, 6.678, 15.763], [7.152, 3.88, 13.455], [9.679, 6.324, 18.728], [1.041, 1.28, 11.819], [8.153, 9.8, 16.717], [3.656, 8.992, 19.542], [0.183, 9.87, 17.119], [9.236, 3.749, 18.633], [9.377, 2.417, 17.836], [9.593, 0.656, 15.696], [8.192, 2.079, 16.99], [8.441, 8.938, 12.833], [2.157, 9.015, 19.779], [5.845, 8.858, 16.228], [9.651, 1.434, 19.012], [6.586, 9.46, 18.63], [7.339, 6.519, 13.343]]}, "structure_after_r2SCAN": {"cell_angstrom": [10.5, 10.5, 30.0], "elements": "O Si O O O O Si O O O Si O O O Si O O Si O Si O Si O O O Si O Si Si O Si Si O O O O Si O O O O O Si O O O O O Si Si Si Si O O O O O O O O Si O O Si Si Si O O Si O Si O O Hf O Hf Hf Hf Hf O Hf O Hf Hf O O Hf O Hf O Hf O Hf O O Hf O O O Hf O Hf O O O O O O O O O O Hf O O O O O O O O O O O Hf Hf Hf O Hf O O Hf O O O O Hf O Hf O Hf O O O P O O O O Lu P Lu O O Lu O P O O P Lu O O O O O O O", "tags": "010100001001101001000101011101000010001111011110110101011011111010010011112211221221121212112222111112212221122121222111122212211112121112222121111111111111111111111111", "positions_angstrom": [[2.121, 7.28, 5.372], [6.676, 8.632, 10.017], [10.264, 1.556, 8.107], [2.676, 6.055, 15.582], [2.691, 8.242, 7.861], [8.355, 8.876, 6.926], [4.831, 10.38, 6.256], [0.05, 10.174, 6.146], [0.641, 5.248, 14.345], [6.27, 8.581, 8.494], [0.687, 0.964, 6.883], [3.191, 8.94, 11.457], [1.3, 2.385, 10.079], [10.127, 7.461, 5.743], [8.883, 9.793, 11.548], [0.096, 8.623, 8.159], [5.405, 4.219, 6.522], [5.296, 6.005, 10.298], [1.073, 3.748, 7.712], [0.381, 2.865, 8.866], [3.674, 9.359, 5.677], [9.608, 4.144, 11.143], [3.021, 3.514, 5.849], [8.187, 9.07, 10.274], [0.8, 4.905, 5.388], [4.015, 5.267, 16.02], [3.676, 3.821, 16.661], [1.106, 5.767, 15.827], [0.868, 6.426, 5.956], [5.727, 4.954, 11.455], [1.425, 3.586, 6.136], [3.498, 0.993, 8.478], [4.831, 1.484, 5.782], [4.603, 10.494, 7.848], [7.892, 1.68, 14.36], [6.742, 6.724, 6.765], [9.913, 8.779, 6.697], [4.023, 2.496, 8.08], [3.408, 0.613, 10.052], [1.983, 6.83, 12.55], [10.146, 0.971, 13.643], [8.314, 5.052, 11.387], [6.857, 8.356, 7.008], [3.81, 6.518, 10.633], [4.701, 1.664, 14.604], [9.7, 3.766, 9.581], [6.386, 7.166, 10.588], [1.055, 6.288, 7.574], [2.612, 7.431, 11.183], [7.048, 5.087, 12.41], [1.317, 7.613, 8.464], [8.538, 7.529, 13.57], [0.813, 2.128, 5.733], [10.445, 9.993, 11.327], [2.126, 0.716, 7.626], [4.6, 0.572, 12.351], [0.305, 7.046, 16.359], [6.137, 9.443, 6.012], [9.563, 2.809, 12.112], [1.459, 7.417, 10.049], [4.21, 10.134, 11.072], [9.885, 6.967, 12.924], [0.432, 4.908, 11.694], [5.452, 5.758, 7.135], [8.768, 1.652, 13.008], [3.242, 7.932, 6.344], [4.287, 6.706, 6.528], [5.658, 9.686, 10.654], [4.372, 2.923, 6.537], [5.309, 5.519, 8.742], [0.645, 5.974, 12.889], [8.486, 7.642, 15.179], [3.982, 2.187, 20.708], [7.518, 5.397, 18.451], [2.263, 3.795, 22.511], [4.013, 5.209, 22.997], [0.69, 5.193, 19.17], [8.838, 2.977, 20.649], [4.013, 10.456, 23.011], [5.767, 6.321, 22.717], [3.874, 5.724, 19.041], [9.262, 3.791, 22.515], [0.513, 5.206, 22.997], [9.299, 7.409, 20.658], [0.359, 3.467, 20.387], [2.263, 1.069, 22.715], [6.215, 8.948, 20.423], [4.012, 9.082, 24.482], [0.473, 10.362, 19.058], [7.509, 3.834, 24.47], [2.053, 2.852, 17.338], [5.713, 4.528, 18.899], [9.264, 2.54, 24.099], [2.262, 9.043, 22.527], [4.009, 3.837, 24.468], [0.514, 10.455, 23.011], [0.621, 0.643, 20.94], [4.237, 7.73, 19.601], [1.809, 1.436, 18.818], [9.355, 8.04, 17.231], [7.475, 7.187, 17.575], [7.515, 5.207, 23.001], [0.512, 6.641, 24.528], [7.086, 2.198, 20.421], [4.013, 1.398, 24.528], [5.76, 3.797, 22.513], [5.76, 9.044, 22.528], [7.523, 10.14, 21.0], [7.353, 7.281, 20.416], [0.514, 1.397, 24.529], [0.516, 3.835, 24.468], [7.278, 4.772, 16.57], [2.263, 7.788, 24.106], [4.211, 5.107, 20.914], [7.518, 6.641, 24.531], [9.263, 1.064, 22.72], [5.765, 1.069, 22.717], [9.673, 8.811, 19.308], [0.332, 6.082, 20.935], [5.145, 5.095, 14.894], [2.574, 1.273, 16.32], [9.264, 6.319, 22.713], [9.261, 9.04, 22.526], [4.013, 6.642, 24.526], [5.508, 3.364, 20.536], [7.512, 10.454, 23.013], [5.763, 2.545, 24.098], [4.701, 6.235, 17.155], [2.01, 2.285, 20.665], [2.499, 3.908, 19.115], [0.915, 4.596, 16.964], [2.264, 2.545, 24.097], [4.221, 9.95, 20.435], [2.262, 6.321, 22.712], [5.809, 0.674, 16.804], [3.626, 9.555, 17.95], [3.973, 10.494, 16.198], [7.513, 1.396, 24.532], [9.265, 7.787, 24.106], [0.513, 9.082, 24.482], [5.765, 7.79, 24.108], [2.08, 6.43, 18.736], [7.508, 9.081, 24.484], [7.833, 4.734, 20.69], [6.512, 9.8, 17.024], [3.441, 10.083, 14.3], [8.143, 0.737, 11.825], [-0.063, 2.253, 16.905], [2.549, 1.676, 13.162], [6.458, 3.137, 15.244], [3.783, 0.942, 13.612], [6.51, 6.668, 15.704], [7.132, 3.894, 13.438], [9.483, 6.346, 18.765], [0.955, 1.26, 11.794], [7.985, 9.795, 16.611], [3.456, 9.075, 19.406], [-0.018, 9.83, 17.078], [9.018, 3.766, 18.526], [9.178, 2.397, 17.799], [9.449, 0.646, 15.63], [8.034, 2.071, 16.894], [8.366, 8.973, 12.889], [1.959, 9.051, 19.64], [5.691, 8.858, 16.105], [9.377, 1.443, 18.998], [6.421, 9.468, 18.495], [7.23, 6.521, 13.298]]}, "run_times": ["melt and quench of 2 cells with the learned potential PET-MAD, 64 runs (168 atoms): 2,691 to 5,800 s each on 4 vCPUs (AMD EPYC, Intel Xeon).", "r²SCAN relaxation, 128 runs (168 atoms): 142 to 1,393 s each on 16 vCPUs (AMD EPYC, Intel Xeon).", "HSE06 single point, 4 runs (168 atoms): 432 to 876 s each on 16 vCPUs (AMD EPYC, Intel Xeon)."]}